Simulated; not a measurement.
{"formula": "Sr4CoRe2O12", "space_group": "R-3m", "property": "band gap", "method": {"name": "HSE06, without phonons or spin–orbit coupling, but for the values that name the coupling", "program": "dft", "known_error": "In our tests on 44 magnetic insulators of 3d metals, HSE06 missed the measured gap, mostly an edge of absorption, by 0.7 eV on average, and was usually too wide."}, "notes": ["Whether the gap is direct is judged in the zone of the magnetic cell, which is twice as large as the crystal's primitive cell and folds its bands.", "That is with the moments along c, and is only an estimate, since a magnet's band edges may be other states in the two methods.", "The remaining notes are on the crystal's structure and ground state.", "r²SCAN+U can choose the wrong magnetic order, or give one to a crystal that really has none."], "values": {"band_gap_eV": 2.09, "gap_type": "indirect", "least_direct_gap_eV": 2.15, "band_gap_with_spin_orbit_eV": 2.05, "sizes_of_the_largest_moments_within_atomic_spheres_μB": {"Co": 2.64}}, "structure": {"cell": {"a": 5.54, "c": 26.85}, "sites": [["Sr", "6c", 0, 0, 0.1326], ["Sr", "6c", 0, 0, 0.2918], ["Co", "3a", 0, 0, 0], ["Re", "6c", 0, 0, 0.4209], ["O", "18h", 0.1584, 0.8416, 0.623], ["O", "18h", 0.1623, 0.8377, 0.4564]], "relaxed_in": "r²SCAN+U (U = 2.3 eV on Co)", "starting_structure": "a calculated one from the Open Quantum Materials Database"}, "ground_state": {"method": "r²SCAN+U", "program": "dft", "energy_above_hull_meV_per_atom": 0, "band_gap_eV": 1.47, "band_gap_with_spin_orbit_eV": 1.43, "magnetic_order": "antiferromagnetic"}, "notes_on_the_results": {"notes": ["The gap with spin–orbit coupling is HSE06's, less the 0.04 eV that the coupling takes from the gap in r²SCAN+U on this structure."]}, "run_times": {"this_property": ["HSE06 single point with band energies (38 atoms, 16 k-points, bands at 4 k-points, spin-polarised): 2.0 min on 16 vCPUs (AMD EPYC)."]}}